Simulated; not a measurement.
{"formula": "C4H14F5InN2", "space_group": "Ibam", "property": "phonon spectrum", "method": {"name": "harmonic phonons by finite displacements in r²SCAN+rVV10", "program": "Our DFT code for the forces and phonopy 4.13 for the interpolation, with our own scripts for the force constants and sums", "known_error": "In our tests of r²SCAN, 11 of 136 crystals with a measured structure had an imaginary mode, and in 7 crystals whose lowest mode was at 20i to 73i cm⁻¹, VASP's lay within 9 cm⁻¹ of it."}, "notes": ["The LO–TO splitting is from Born charges and ε∞ found by perturbation theory in our DFT code with r²SCAN.", "The optical frequencies at Γ are without the shift of the longitudinal modes.", "The zone's boundary is listed only where a wave doubles the cell.", "A negative frequency is an imaginary one.", "Wavevectors q are in the reciprocal axes of the conventional cell. After ≡ comes the shortest equivalent one.", "The remaining notes are on the crystal's structure and ground state.", "The gap in r²SCAN+rVV10 is typically 20 to 30% too narrow, by our tests."], "caution": "Some of these results are doubtful; see the notes after them.", "structure": {"cell": {"a": 9.047, "b": 11.258, "c": 8.484}, "sites": [["N", "8j", 0.2136, 0.2832, 0], ["H", "8j", 0.205, 0.1929, 0], ["H", "16k", 0.0065, 0.3044, 0.1047], ["H", "16k", 0.1392, 0.4999, 0.1037], ["H", "16k", 0.2302, 0.1896, 0.3991], ["In", "4a", 0, 0, 0.25], ["C", "8j", 0.0641, 0.337, 0], ["C", "8j", 0.0761, 0.4713, 0], ["F", "4c", 0, 0, 0], ["F", "16k", 0.1604, 0.1296, 0.2414]], "relaxed_in": "r²SCAN+rVV10", "starting_structure": "a measured one from the Crystallography Open Database"}, "values": {"has_imaginary_modes": null, "highest_frequency_cm-1": 3495, "optical_frequencies_at_gamma_cm-1": [45, 51, 54, 58, 63, 81, 86, 87, 91, 98, 103, 108, 113, 115, 118, 122, 124, 128, 130, 144, 157, 159, 166, 171, 174, 175, 176, 187, 188, 197, 199, 208, 227, 231, 234, 238, 255, 266, 272, 290, 293, 320, 323, 357, 358, 364, 370, 372, 385, 402, 410, 412, 414, 415, 457, 457, 461, 462, 486, 487, 517, 520, 541, 764, 773, 809, 818, 915, 927, 956, 956, 1003, 1004, 1031, 1033, 1036, 1037, 1061, 1063, 1075, 1075, 1080, 1084, 1156, 1158, 1227, 1231, 1238, 1239, 1312, 1317, 1320, 1324, 1339, 1343, 1356, 1357, 1357, 1360, 1383, 1384, 1409, 1415, 1417, 1418, 1479, 1494, 1496, 1500, 1505, 1518, 1521, 1525, 1565, 1566, 1571, 1573, 1614, 1620, 1625, 1639, 1665, 1667, 1683, 1685, 2993, 2994, 3003, 3005, 3019, 3028, 3029, 3031, 3031, 3035, 3036, 3051, 3051, 3052, 3054, 3057, 3058, 3061, 3067, 3074, 3092, 3094, 3095, 3096, 3487, 3488, 3488, 3490], "highest_longitudinal_frequency_at_gamma_cm-1": 3495, "frequencies_at_zone_boundary_cm-1": {"q = (0, 0, 1) ≡ (0, 1, 0)": [-23, -19, 32, 50, 58, 63, 65, 79, 82, 84, 85, 90, 91, 94, 108, 112, 116, 129, 131, 132, 150, 153, 155, 162, 169, 170, 172, 191, 192, 196, 198, 199, 199, 202, 204, 206, 207, 210, 250, 258, 261, 276, 277, 300, 302, 310, 352, 364, 370, 377, 379, 380, 398, 403, 403, 411, 411, 457, 457, 480, 485, 490, 497, 514, 518, 550, 763, 774, 813, 813, 919, 928, 956, 956, 1003, 1004, 1029, 1032, 1032, 1038, 1062, 1062, 1075, 1078, 1081, 1082, 1155, 1159, 1228, 1231, 1237, 1243, 1312, 1314, 1322, 1322, 1340, 1340, 1353, 1355, 1358, 1364, 1381, 1384, 1413, 1413, 1417, 1420, 1480, 1494, 1495, 1503, 1506, 1518, 1521, 1522, 1565, 1568, 1569, 1576, 1614, 1620, 1629, 1634, 1668, 1670, 1682, 1683, 2993, 2995, 3003, 3005, 3021, 3028, 3029, 3031, 3032, 3034, 3042, 3044, 3047, 3050, 3051, 3051, 3057, 3071, 3074, 3093, 3094, 3094, 3095, 3097, 3486, 3488, 3489, 3495], "q = (1/2, 1/2, 0)": [-21, 32, 34, 41, 55, 59, 70, 70, 72, 74, 82, 88, 98, 103, 110, 112, 118, 124, 124, 129, 146, 151, 151, 158, 160, 162, 169, 175, 181, 189, 194, 197, 202, 207, 208, 213, 214, 237, 255, 256, 263, 269, 278, 291, 305, 321, 360, 365, 368, 372, 375, 394, 397, 404, 410, 412, 414, 457, 457, 461, 485, 485, 497, 516, 524, 545, 763, 773, 811, 816, 921, 924, 956, 957, 1003, 1003, 1032, 1032, 1032, 1038, 1062, 1063, 1075, 1076, 1081, 1082, 1156, 1160, 1228, 1230, 1237, 1242, 1317, 1317, 1317, 1320, 1339, 1342, 1355, 1356, 1359, 1362, 1383, 1383, 1411, 1413, 1417, 1418, 1480, 1493, 1496, 1502, 1506, 1518, 1522, 1524, 1567, 1568, 1569, 1573, 1617, 1617, 1631, 1633, 1667, 1669, 1683, 1683, 2993, 2994, 3003, 3005, 3024, 3024, 3028, 3031, 3031, 3036, 3042, 3042, 3048, 3052, 3055, 3055, 3057, 3065, 3077, 3088, 3094, 3094, 3094, 3096, 3487, 3487, 3490, 3492], "q = (1/2, 0, 1/2)": [34, 34, 47, 47, 56, 56, 72, 72, 81, 81, 93, 93, 100, 100, 104, 104, 130, 130, 144, 144, 148, 148, 157, 157, 163, 163, 172, 172, 177, 177, 193, 193, 203, 203, 206, 206, 221, 221, 249, 249, 263, 263, 298, 298, 314, 314, 360, 360, 372, 372, 380, 380, 409, 409, 414, 414, 425, 425, 463, 463, 471, 471, 516, 516, 540, 540, 769, 769, 813, 813, 923, 923, 956, 956, 1003, 1003, 1032, 1032, 1036, 1036, 1062, 1062, 1075, 1075, 1083, 1083, 1157, 1157, 1229, 1229, 1240, 1240, 1318, 1318, 1319, 1319, 1341, 1341, 1356, 1356, 1360, 1360, 1383, 1383, 1413, 1413, 1418, 1418, 1491, 1491, 1498, 1498, 1509, 1509, 1519, 1519, 1568, 1568, 1569, 1569, 1624, 1624, 1627, 1627, 1675, 1675, 1676, 1676, 2994, 2994, 3004, 3004, 3027, 3027, 3028, 3028, 3030, 3030, 3046, 3046, 3051, 3051, 3055, 3055, 3067, 3067, 3079, 3079, 3095, 3095, 3095, 3095, 3488, 3488, 3490, 3490], "q = (0, 1/2, 1/2)": [35, 35, 45, 45, 56, 56, 68, 68, 77, 77, 94, 94, 103, 103, 116, 116, 129, 129, 138, 138, 143, 143, 158, 158, 169, 169, 171, 171, 181, 181, 190, 190, 205, 205, 206, 206, 213, 213, 246, 246, 270, 270, 300, 300, 316, 316, 359, 359, 372, 372, 380, 380, 409, 409, 414, 414, 425, 425, 463, 463, 470, 470, 516, 516, 540, 540, 769, 769, 813, 813, 923, 923, 956, 956, 1003, 1003, 1032, 1032, 1036, 1036, 1062, 1062, 1075, 1075, 1082, 1082, 1158, 1158, 1228, 1228, 1240, 1240, 1317, 1317, 1319, 1319, 1341, 1341, 1357, 1357, 1359, 1359, 1383, 1383, 1412, 1412, 1418, 1418, 1492, 1492, 1498, 1498, 1509, 1509, 1519, 1519, 1566, 1566, 1572, 1572, 1622, 1622, 1630, 1630, 1674, 1674, 1677, 1677, 2994, 2994, 3004, 3004, 3024, 3024, 3029, 3029, 3032, 3032, 3048, 3048, 3050, 3050, 3056, 3056, 3068, 3068, 3077, 3077, 3094, 3094, 3096, 3096, 3488, 3488, 3490, 3490]}, "dispersion_cm-1": {"(ζ, 0, 0)": {"ζ = 0": [0, 0, 0, 45, 51, 58, 58, 63, 81, 86, 87, 93, 98, 103, 112, 113, 115, "…", 3096, 3487, 3488, 3489, 3490], "ζ = 1/2*": [27, 40, 44, 49, 51, 53, 64, 68, 73, 77, 88, 90, 90, 98, 104, 109, "…", 3096, 3487, 3488, 3489, 3492], "ζ = 1": [-23, -19, 32, 50, 58, 63, 65, 79, 82, 84, 85, 90, 91, 94, 108, "…", 3097, 3486, 3488, 3489, 3495]}, "(0, ζ, 0)": {"ζ = 0": [0, 0, 0, 45, 51, 54, 58, 63, 83, 87, 90, 91, 98, 103, 108, 113, 115, "…", 3096, 3487, 3488, 3490, 3495], "ζ = 1/2*": [29, 34, 39, 43, 50, 57, 63, 67, 74, 79, 84, 85, 93, 108, 110, "…", 3096, 3487, 3488, 3489, 3495], "ζ = 1": [-23, -19, 32, 50, 58, 63, 65, 79, 82, 84, 85, 90, 91, 94, 108, "…", 3097, 3486, 3488, 3489, 3495]}, "(0, 0, ζ)": {"ζ = 0": [0, 0, 0, 45, 52, 54, 58, 63, 81, 86, 87, 91, 99, 103, 108, 113, 115, "…", 3101, 3487, 3488, 3489, 3490], "ζ = 1/2*": [8, 30, 42, 51, 52, 60, 64, 64, 70, 86, 98, 99, 99, 112, 116, "…", 3098, 3487, 3488, 3488, 3491], "ζ = 1": [-23, -19, 32, 50, 58, 63, 65, 79, 82, 84, 85, 90, 91, 94, 108, "…", 3097, 3486, 3488, 3489, 3495]}}, "density_of_states": {"bin_width_cm-1": 200, "percent_of_modes": [21, 13, 9, 1, 4, 9, 10, 10, 5, 0, 0, 0, 0, 0, 1, 14, 0, 3], "percent_imaginary": 0.1}, "mean_frequency_cm-1": null, "zero_point_energy_meV_per_atom": null, "vibrational_entropy_J_per_K_mol_atoms": null, "isochoric_heat_capacity_J_per_K_mol_atoms": null}, "ground_state": {"method": "r²SCAN+rVV10", "program": "our DFT code", "energy_above_hull_meV_per_atom": 51, "magnetic_order": "none"}, "notes_on_the_results": {"notes": ["The force constants are from frozen waves at 5 distinct wavevectors, on a superlattice that is at least 16 Å across. One more wave was calculated, where the interpolation was imaginary. One further wave was calculated apart, and the interpolation doesn't use it.", "It isn't settled whether any mode is imaginary. The lowest calculated mode is 23i cm⁻¹ at the zone-boundary point q = (0, 0, 1) ≡ (0, 1, 0). That mode's stiffness is within the calculation's noise of zero. It has 59% of its kinetic energy on F, 20% on C and 14% on N. F moves furthest.", "The sums over the modes don't count as values, since they need every mode to be real, which is in doubt. With every imaginary mode taken as a real one of the same size, the sums over the zone give a mean frequency of 1174 cm⁻¹, a zero-point energy of 218.3 meV per atom, and at 298 K an entropy of 12.5 and a heat capacity of 10.2 J/(K·mol of atoms). The lowest gap in the spectrum runs from 332 to 352 cm⁻¹.", "The dispersion's lines are in the reciprocal axes of the conventional cell, and run from Γ up to the wave that doubles the primitive cell. A point with * is interpolated, which is least sure for the lowest branches, and can make a real mode imaginary. At ζ = 0 the longitudinal modes have their shift for that direction. Here the interpolation may well make the lowest modes too soft. Only the lowest and the highest modes are listed, and … stands for the rest."]}, "run_times": {"this_property": ["Our DFT code, r²SCAN+rVV10 single point, 261 runs: from 7 s (52 atoms, 32 k-points) to 1.8 min (260 atoms, 9 k-points) on 16 vCPUs, summing to 1.9 h.", "Our DFT code, r²SCAN DFPT permittivity and Born charges with their ground state (52 atoms, 3×3×3 k-mesh, further k-points of its own for the field's response): 27 s on 16 vCPUs (Intel Xeon).", "phonopy, phonon spectrum and thermal properties from given force constants (52 atoms): 2.1 min on 4 vCPUs (Intel Xeon).", "phonopy, phonon density of states from given force constants (52 atoms): 55 s on 4 vCPUs (Intel Xeon).", "phonopy, phonon dispersion from given force constants (52 atoms): 3 s on 4 vCPUs (Intel Xeon).", "Together these used 31 vCPU-hours."]}}